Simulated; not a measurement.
{"material": "amorphous Na₃₄Si₃₄Al₃₂ oxide", "nominal_atomic_percent": {"Al": 13.73, "Na": 14.59, "O": 57.08, "Si": 14.59}, "how_its_cells_were_made": "The learned potential PET-MAD-S 1.6 cooled 6 melts of about 99 atoms (starting temperature 3500 to 4300 K) at 78 to 96 K/ps, with its pressure corrected to DFT's, to 45% of their starting temperature, and then to 300 K in a few ps. VASP, in r²SCAN+rVV10 without spin, then relaxed each glass's atoms and volume at 0 K. Springs kept the hot anions from pairing. So fast a quench leaves more disorder than a real glass has, and the composition may really crystallise or unmix.", "cell": "Number 6 of 6. One cell's values scatter about the glass's.", "atoms_in_the_cell": {"Al": 13, "Na": 15, "O": 57, "Si": 15}, "structure": {"method": "A learned potential's quench, last relaxed in r²SCAN+rVV10 by our DFT code.", "cubic_cell_side_angstrom": 11.013, "positions_angstrom": {"Al": [[7.43, 0.14, 3.87], [6.31, 7.09, 5.27], [0.46, 2.24, 2.58], [9.44, 6.17, 2.64], [1.63, 9.89, 10.34], [9.48, 3.92, 0.67], [5.18, 0.0, 1.81], [9.69, 1.94, 7.68], [0.54, 6.82, 4.58], [3.51, 8.65, 1.47], [2.76, 4.26, 7.29], [7.58, 6.07, 11.01], [5.19, 4.58, 10.13]], "Na": [[4.15, 0.14, 4.64], [9.72, 10.42, 1.79], [6.49, 10.49, 7.21], [9.97, 3.99, 5.36], [2.49, 0.82, 7.76], [0.98, 10.3, 4.38], [3.91, 5.15, 4.72], [1.71, 3.45, 10.29], [6.48, 8.35, 1.99], [7.14, 1.38, 10.05], [8.34, 7.4, 7.55], [4.47, 9.96, 9.64], [2.82, 6.72, 10.02], [4.32, 2.77, 2.27], [1.69, 4.82, 2.34]], "O": [[6.71, 3.46, 2.84], [2.17, 9.79, 8.59], [3.38, 2.99, 8.33], [7.65, 3.35, 5.29], [10.53, 3.44, 1.89], [2.3, 8.57, 0.22], [4.84, 7.85, 4.72], [3.96, 5.46, 6.89], [10.55, 8.29, 4.78], [6.52, 0.92, 5.19], [4.35, 7.13, 1.43], [1.16, 7.65, 7.56], [4.84, 0.75, 8.35], [1.55, 5.13, 8.24], [10.94, 10.0, 10.59], [8.01, 5.29, 9.52], [3.68, 4.8, 0.07], [2.22, 0.89, 5.47], [2.29, 6.9, 4.61], [6.04, 5.29, 0.6], [0.1, 6.18, 3.04], [3.59, 0.62, 2.32], [6.1, 10.35, 3.11], [9.03, 9.11, 8.94], [0.19, 1.94, 6.81], [5.68, 2.77, 6.9], [2.78, 9.09, 5.93], [8.81, 10.13, 4.15], [7.86, 7.93, 5.28], [0.81, 0.49, 2.25], [2.01, 2.54, 1.61], [9.37, 3.66, 7.82], [10.15, 6.14, 8.37], [4.01, 4.82, 2.64], [0.16, 5.81, 5.98], [8.77, 7.81, 2.83], [6.25, 5.52, 4.5], [9.81, 0.82, 9.03], [8.3, 10.41, 10.79], [6.42, 9.33, 9.04], [5.66, 3.05, 9.53], [3.02, 9.02, 3.19], [8.71, 5.07, 3.77], [10.35, 4.14, 10.18], [8.07, 1.46, 7.13], [8.2, 1.27, 2.75], [0.4, 2.49, 4.27], [8.87, 5.56, 1.08], [8.1, 2.85, 0.59], [7.55, 7.8, 10.95], [2.17, 3.54, 5.84], [5.11, 6.0, 9.19], [4.79, 9.68, 0.83], [3.78, 7.84, 8.04], [2.31, 0.39, 10.96], [5.99, 1.48, 1.26], [6.14, 6.98, 7.0]], "Si": [[4.88, 2.33, 8.28], [1.29, 2.17, 5.59], [7.3, 4.39, 4.07], [2.46, 8.62, 7.48], [7.3, 2.27, 1.86], [7.65, 9.07, 9.95], [9.01, 8.53, 4.29], [6.98, 2.15, 6.15], [0.52, 6.15, 7.5], [9.45, 4.76, 8.98], [4.79, 6.55, 7.74], [9.65, 10.42, 9.75], [3.28, 8.18, 4.56], [2.23, 0.91, 1.47], [4.49, 5.54, 1.34]]}}, "density": {"method": "The volume that VASP's r²SCAN+rVV10 gave after the learned potential's quench.", "known_error": "It was 4% from the measured density (root mean square) in 45 oxide glasses and dense films.", "g_per_cm3": 2.52}, "thermal_conductivity": {"method": "Calculated by the harmonic theory of Allen and Feldman, in r²SCAN+rVV10 without spin, by our plane-wave PAW DFT code. That relaxed the cell's atoms again at its volume, to 0.003 eV/Å, and found its force constants by perturbation theory, at 500 eV and Γ. They were interpolated to 4×4×4 wavevectors, with the long-ranged forces of the Born charges. A mode's diffusivity sums its couplings to the others by the heat flux, and we gave that sum's delta function a Gaussian's standard deviation of 1.3 meV, which is four spacings of the lower half of the modes. The modes have Bose–Einstein statistics, and the structure is frozen at every temperature. Anharmonicity, the long free paths of sound waves, any electrons' heat and a film's interfaces are left out.", "known_error": "It usually reads low, and it failed its check on films. For about 55 bulk oxide glasses at room temperature, it gave a median 0.8 of the measured value, and 0.65 to 1.1 for eight in ten. About a quarter of those were measured as diffusivities, which we multiplied by our own heat capacities. For 19 oxide and nitride films the median was 0.8 too, but that range was 0.5 to 1.6, and it predicted the changes between one laboratory's films no better than assuming none. In–Zn and In–Ga–Zn oxides read 0.45 to 0.75, and no oxide of Hf or Zr could be checked. Other temperatures are nearly unchecked, and the cold values can be much lower still, as Si₃N₄'s was at 100 K.", "at_300_k_w_per_m_k": 0.892, "along_x_y_and_z_at_300_k_w_per_m_k": [0.881, 0.894, 0.899], "by_temperature_w_per_m_k": {"100 K": 0.471, "150 K": 0.639, "200 K": 0.752, "250 K": 0.833, "300 K": 0.892, "400 K": 0.97, "500 K": 1.02, "600 K": 1.05}}, "dielectric_response": {"method": "Perturbation theory in r²SCAN+rVV10 by our DFT code, on a shifted 2×2×2 mesh, with the ions' part from the harmonic modes at Γ. One soft mode can dominate that part in a cell.", "known_error": "These weren't themselves checked against measurements. In 356 oxide cells both constants were a median 2% above those of a method in VASP, whose static constant erred by about 25% against measured oxides. That one was 1.6 to 1.8 times too high for five of nine films with much La or Zr, and only 0.4 to 0.6 of the four highest measured constants, those of Nb₂O₅, SrTa₂O₆, LaLuO₃ and a bismuth borate.", "electronic_dielectric_constant": 2.32, "static_dielectric_constant": 6.49, "mean_born_charges_e": {"Al": 2.55, "Na": 1.08, "O": -1.64, "Si": 2.94}}, "run_times": ["r²SCAN+rVV10 relaxation, perturbation theory with a field and Allen–Feldman sums in our DFT code (100 atoms): 390 s on 16 vCPUs (AMD EPYC)."]}